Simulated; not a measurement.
{"formula": "MgHgO2", "space_group": "R-3m", "property": "point defect", "of": {"defect": "N on O's site"}, "method": {"name": "HSE06 supercell at one k-point, with the atoms held where r²SCAN left them after a search in PBEsol, and corrected for its size", "program": "VASP 6.6.1, with our DFT code for the band gap and the permittivities, and pydefect 0.10.1 for the correction", "known_error": "Only two deep acceptors' levels were checked, which were 0.06 and 0.13 eV deeper than measured."}, "notes": ["Charges from +1 to −1 were calculated, in a supercell of 64 atoms whose images lie 9.5 Å apart. There, at one mean-value k-point, away from Γ, VASP relaxed nine defect structures with PBEsol, and then, with r²SCAN, the best at each charge that the defect held. A relaxation stops, often at its first step in the second functional, once it is predicted to gain under 4 meV more in the first or 8 meV in the second, and that gain is counted. One that runs out of steps may have up to 50 meV left. The size correction (after Kumagai and Oba) uses a static permittivity of 7.3 to 9.9 by axis.", "Each charge's spin was chosen at a k-point that splits degenerate levels, and in PBEsol unless another came close there, so a higher one may be the true one. Only the nearest neighbours are listed, so longer bonds may be left out.", "The remaining notes are on the crystal's structure and ground state.", "The gap in r²SCAN is typically 20 to 30% too narrow, by our tests.", "With spin–orbit coupling a gap in r²SCAN is usually too narrow, so it needn't be nearer the real one than the gap without."], "caution": "Some of these results are doubtful; see the notes after them.", "structure": {"cell": {"a": 3.199, "c": 18.042}, "sites": [["Mg", "3a", 0, 0, 0], ["Hg", "3b", 0, 0, 0.5], ["O", "6c", 0, 0, 0.3905]], "relaxed_in": "r²SCAN", "starting_structure": "a calculated one, made by putting other elements into a structure from the Materials Project or the Crystallography Open Database and relaxing it with the learned potential PET-OMat"}, "values": {"host_band_gap_eV": 3.21, "stable_charges": [1, 0, -1], "transition_levels": [{"charges": "+1/0", "above_valence_band_eV": 1.06, "below_conduction_band_eV": 2.15}, {"charges": "0/-1", "above_valence_band_eV": 2.41, "below_conduction_band_eV": 0.8}]}, "ground_state": {"method": "r²SCAN", "program": "our DFT code", "energy_above_hull_meV_per_atom": 0, "magnetic_order": "none"}, "notes_on_the_results": {"notes": ["VASP then ran HSE06 on three of the defect's structures and on the perfect cell, with the atoms held. Those are the states that were stable in r²SCAN or might become so, and the hybrid hasn't tested any other charge. The valence-band top is the perfect cell's highest level, moved by r²SCAN's step from its k-point to the true top, and the gap of 3.2 eV is HSE06's by our DFT code. These values leave out spin–orbit coupling, which narrows the ground state's gap by 0.13 eV.", "As the Fermi level rises through the gap, the defect's charge goes from +1 to 0, then −1. (+1/0) lies 1.06 eV above the valence-band top and 2.15 eV below the conduction-band bottom. (0/−1) lies 2.41 eV above the valence-band top and 0.80 eV below the conduction-band bottom.", "Counting from the valence-band top, the study from r²SCAN's energies, in the same gap, has (+1/0) at 1.13 eV; (0/−1) at 2.40 eV.", "At a charge of −1, it has 1 Hg at 1.96 Å and 3 Mg at 2.12 Å, where O had 1 Hg at 1.98 Å and 3 Mg at 2.12 Å. At a charge of 0, with one unpaired electron and 81% of the atoms' spin on one N, it has 1 Hg at 1.98 Å and 3 Mg at 2.13 to 2.25 Å, where O had 1 Hg at 1.98 Å and 3 Mg at 2.12 Å. At a charge of +1, with two unpaired electrons and 80% of the atoms' spin on one N, it has 1 Hg at 2.00 Å and 3 Mg at 2.33 Å, where O had 1 Hg at 1.98 Å and 3 Mg at 2.12 Å.", "HSE06 often makes so wide a gap too narrow, by a few tenths of an eV or, in the widest, by over 2 eV, so levels may lie further from one edge or both than is given, and one just inside the true gap may be missed."]}, "run_times": {"this_property": ["Our DFT code, r²SCAN single point (4 atoms, 196 k-points): 3 s on 4 vCPUs (AMD EPYC 9R45).", "Our DFT code, HSE06 single point with band energies (4 atoms, 196 k-points, bands at 3 k-points): 15 s on 16 vCPUs (Intel Xeon).", "Our DFT code, r²SCAN single point with band energies (4 atoms, 432 k-points, bands at 4 k-points): 4 s on 4 vCPUs (Intel Xeon 6975P-C).", "Our DFT code, r²SCAN DFPT Γ-point phonons, permittivity and Born charges with their ground state (4 atoms, 338 k-points, further k-points of its own for the field's response): 25 s on 4 vCPUs (Intel Xeon 6975P-C).", "pydefect, finite-size charge corrections, 11 runs: 2 to 3 s each on 4 vCPUs (AMD EPYC), summing to 27 s.", "Its runs, timed or not, include those on the perfect crystal, and the semilocal search for the defect's structures."]}}